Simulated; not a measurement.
{"fragment": "C6H6", "formula": "C6H6", "abbreviations": {"C6H6": "benzene, C6H6"}, "face": "Ru(0001)", "about": "Part of a network of reactions for the thermal atomic layer deposition of Ru on itself. The slab was cut from the crystal at rev-vdW-DF2's lattice (a = 2.711, c = 4.276 Å), and is 6.4 Å thick, with its lowest 50% of atoms held. In rev-vdW-DF2's tests of this slab with Cl, CO and an adatom, a finer k-mesh than the energies' moved an energy of adsorption by up to 0.01 eV (0.5%), a wider cell (where the site was the same) by 0.01 eV (0.6%), and more held layers by 0.07 eV (3.3%), where the percentages are of those energies' mean size.", "method": "Plane-wave PAW DFT. rev-vdW-DF2 made the structures and vibrations, from starts that learned potentials proposed, and r²SCAN+rVV10, optB88-vdW and RPBE are single points on those structures. optB88-vdW is close kin to rev-vdW-DF2, so their agreement shows little, and RPBE has no dispersion, so it binds large fragments too weakly. A star marks what is adsorbed. Each fragment is alone in its cell on a clean face, where a film that grows is crowded and rough. Energies are electronic, with no zero-point energy unless they say so. The slab is Ru64, with its lowest 32 atoms held, in a cell of 1.02 nm² by 22.5 Å, with a dipole correction. Its k-mesh is 2×2 shifted for structures and 3×3 shifted for energies, which are extrapolated from a Gaussian smearing of 0.2 eV. Each energy had a search for lower electronic states. rev-vdW-DF2's also tested for a magnet, and the other methods have spin only where it found one. Free molecules and solids were relaxed in rev-vdW-DF2 too, in cells and meshes of their own, and each method has one cutoff for them and the slab. Atoms count as bonded within 1.22 times the sum of their covalent radii plus 0.1 Å, and hollows of different stacking aren't told apart. Wavenumbers are with the slab held still, so by the reduced mass the stretch of a bond to one of its atoms is too low, by up to about half where that atom is much the lighter.", "search": "The learned potential PET-MAD relaxed 64 starts, which were made by docking it at random sites. It then tried 32 changes to the lowest. Another learned potential relaxed 96 more starts. DFT relaxed 3 of the proposed structures.", "known_errors": ["Against 9 binding energies of H, O and small molecules on Ru, Rh and Ir, derived from measurements, the mean absolute error was 0.33 eV (29% of the mean size) in rev-vdW-DF2, 0.49 (43%) in r²SCAN+rVV10, 0.33 (29%) in optB88-vdW and 0.29 (25%) in RPBE. In rev-vdW-DF2, all of them were too strong. RPBE's error is mostly that of NH₃ and two alkanes, which it binds too weakly or not at all. In rev-vdW-DF2, 7 differences between them of over 0.2 eV (0.61 on average) were 25% off, and 100% had the right sign. So rev-vdW-DF2 missed our pass mark (0.2 eV and 25%, with differences under 50% off and 85% right in sign). Trends between faces are barely tested. No measured case had a halogen, a precursor or a large ligand, or was on Mo or a compound.", "A random 75 early fragments were searched again, about three times as hard and from another seed. In rev-vdW-DF2 that found a state over 0.1 eV lower (3% of a mean formation energy) in 6 of them, by at most 0.8 eV. The larger ones among them had had about 50 to 65 starts on PET-MAD, where later ones have 112."], "first_starts_that_became_something_else_on_PET-MAD": {"cyclo[CCHCHCHCHCH]* + H*": 2}, "adsorption_energy_eV": {"reaction": "C6H6(g) → C6H6*", "rev-vdW-DF2": -2.45, "r²SCAN+rVV10": -2.83, "optB88-vdW": -2.2, "RPBE": -0.64, "range": "2.19 eV, 108% of their mean size (0.63 eV without RPBE)", "signs": "agree"}, "formation_energy_eV": {"reaction": "6 CH4(g) → C6H6* + 9 H2(g)", "rev-vdW-DF2": 3.92, "r²SCAN+rVV10": 4.44, "optB88-vdW": 4.08, "RPBE": 6.36, "range": "2.44 eV, 52% of their mean size (0.52 eV without RPBE)", "signs": "agree"}, "desorption": {"about": "Whole, by detailed balance with an ideal gas, assuming that every collision sticks with no barrier, on 15 sites a nm². It may react sooner. The adsorbate's atoms vibrate harmonically on a rigid slab, with imaginary modes and those under 50 cm⁻¹ raised to that, which understates the entropy of what is loosely bound.", "°C": [200, 300, 400], "rev-vdW-DF2_zero_point_change_on_adsorbing_eV": -0.07, "free_energy_of_adsorption_at_10_Pa_eV": {"rev-vdW-DF2": [-1.27, -1.02, -0.78], "r²SCAN+rVV10": [-1.66, -1.41, -1.16], "optB88-vdW": [-1.03, -0.78, -0.53], "RPBE": [0.53, 0.78, 1.03]}, "log10_rate_constant_per_s": {"rev-vdW-DF2": [-9.6, -5.1, -1.9], "r²SCAN+rVV10": [-13.7, -8.5, -4.8], "optB88-vdW": [-7.0, -2.9, -0.1], "RPBE": [9.6, 10.8, 11.6], "range": [23.3, 19.3, 16.4], "range_without_RPBE": [6.7, 5.6, 4.7]}}, "in_rev-vdW-DF2": {"bonded": "C to 1 Ru (×3)", "bonds_to_the_slab_Å": {"C1–Ru(s)": [2.16], "C5–Ru(s)": [2.16], "C9–Ru(s)": [2.15]}, "own_bonds_Å": {"C1–C3": 1.44, "C3–C5": 1.44, "C5–C7": 1.44, "C7–C9": 1.44, "C1–C11": 1.44, "C9–C11": 1.44}, "bader_charge_e": -0.34, "bader_charges_e": {"C1": -0.1, "C3": -0.12, "C5": -0.1, "C7": -0.11, "C9": -0.1, "C11": -0.11}, "work_function_eV": {"clean": 5.3, "with_it": 4.29}, "d_band_centre_of_the_bonded_atoms_when_clean_eV": -1.46, "largest_move_of_a_slab_atom_Å": 0.06, "wavenumbers_cm-1": "70 77 82 248 252 255 486 487 546 547 627 740 755 758 837 844 845 873 930 932 980 1086 1088 1109 1271 1332 1357 1358 1402 1405 2971 2974 2981 3062 3064 3066", "poses_and_their_eV_above_it_on_the_structures_mesh": [["C to 1 Ru (×3)", 0.0], ["C to 1 Ru (×6)", 0.06]], "structure_Å": "C1 0.00 0.00 2.19; H2 -0.88 -0.51 2.60; C3 0.02 1.44 2.13; H4 -0.91 1.97 2.40; C5 1.26 2.17 2.19; H6 1.26 3.19 2.60; C7 2.49 1.44 2.13; H8 3.42 1.97 2.41; C9 2.51 0.00 2.18; H10 3.39 -0.51 2.60; C11 1.25 -0.71 2.12; H12 1.25 -1.77 2.40; Ru(s) -0.10 -0.08 0.04; Ru(s) 1.29 2.32 0.04; Ru(s) 2.67 -0.07 0.03"}, "run_times": ["a search for a fragment's poses with the learned potential PET-MAD (76 atoms): 263 s on 16 vCPUs (AMD EPYC).", "relaxations with a learned potential, and not DFT (76 atoms): 12 s on one shared H100.", "rev-vdW-DF2 relaxation of a slab, 4 runs (64 to 76 atoms): 29 to 148 s each on 16 vCPUs (AMD EPYC).", "rev-vdW-DF2 single point on a slab, with a search for lower electronic states, 4 runs (64 to 76 atoms): 16 to 310 s each on 16 vCPUs (AMD EPYC).", "r²SCAN+rVV10 single point on a slab, with a search for lower electronic states, 2 runs (64 to 76 atoms): 108 to 130 s each on 16 vCPUs (AMD EPYC).", "optB88-vdW single point on a slab, with a search for lower electronic states, 2 runs (64 to 76 atoms): 32 to 42 s each on 16 vCPUs (AMD EPYC).", "RPBE single point on a slab, with a search for lower electronic states, 2 runs (64 to 76 atoms): 24 to 33 s each on 16 vCPUs (AMD EPYC).", "rev-vdW-DF2 force constants of an adsorbate by finite differences in the DFT code, 2 runs (76 atoms): 384 to 404 s each on 16 vCPUs (AMD EPYC)."]}